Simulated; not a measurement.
{"step": "SiH3N(CH3)2* → SiH2N(CH3)2* + H*", "covered_by": "Si*, 12 in the cell, or 8.8 a nm²", "face": "C54-TiSi₂(111)", "about": "Part of a network of reactions for the thermal atomic layer deposition of TiSi2 on itself. The slab was cut from the crystal at rev-vdW-DF2's lattice (a = 4.805, b = 8.267, c = 8.541 Å), and is 6.9 Å thick, with its lowest 42% of atoms held and Si outermost. In rev-vdW-DF2 it had the lowest surface energy of 26 endings of 9 low-index faces that aren't polar, each in its smallest cell, at chemical potentials midway between those of the film's equilibria with its two neighbouring solids. In rev-vdW-DF2's tests of this slab with Cl, CO and an adatom, a finer k-mesh than the energies' moved an energy of adsorption by up to 0.01 eV (1.1%), a wider cell (where the site was the same) by 0.006 eV (0.5%), and more held layers by 0.04 eV (3.5%), where the percentages are of those energies' mean size. The film is taken to be this form of the crystal, though it may grow in another, or be amorphous.", "method": "Plane-wave PAW DFT in our DFT code. rev-vdW-DF2 made the structures and vibrations, from starts that learned potentials proposed, and r²SCAN+rVV10, optB88-vdW and RPBE are single points on those structures. optB88-vdW is close kin to rev-vdW-DF2, so their agreement shows little. RPBE has no dispersion, so it binds large fragments too weakly, to the slab and to each other. A star marks what is adsorbed. Energies are electronic, with no zero-point energy unless they say so. PET-MAD ran with D3 dispersion. The slab is Ti24Si48, with its lowest 30 atoms held, in a cell of 1.36 nm² by 25 Å, with a dipole correction. Its k-mesh is 2×2 shifted for structures and 3×3 for energies, which are extrapolated from a Gaussian smearing of 0.2 eV. Each energy had a search for lower electronic states. rev-vdW-DF2's also tested for a magnet, and the other methods have spin only where it found one. In a bond or a structure the slab's atoms are marked (s) and the layer's (l), and z is from the slab's highest atom under the layer alone. Atoms count as bonded within 1.22 times the sum of their covalent radii plus 0.1 Å, and hollows of different stacking aren't told apart. Wavenumbers are with the slab held still, so by the reduced mass the stretch of a bond to one of its atoms is too low, by up to about half where that atom is much the lighter. The layer is held still too, so the stretch of a heavy atom's bond to one of its light atoms can be several times too low. The layer serves as the surface. Its atoms stay near their places in the lowest arrangement found in which all touch the slab, and none of the slab's moves by over about 1.8 Å. Each energy is taken against that layer alone. Whatever the equation names is added to the whole layer. Whether such a layer would form, or last at a process's temperature, isn't tested here. Each reactant and product is at its lowest found, in a cell of its own with the whole layer. But SiH3N(CH3)2* was sought by landing the free molecule, so a lower form may lie behind a barrier. A path may pass through such a form, and the values still count from the given one.", "the_layer_alone_in_rev-vdW-DF2": {"copies_by_their_bonds": {"Si to 4 Si and 2 Ti": 6, "Si to 2 Si and 1 Ti": 6}, "contacts_of_bonding_length_between_copies": {"Si–Si": 12}, "it_rebuilds_the_face": "It moves atoms of the slab by up to about 1.2 Å."}, "search": "The learned potential PET-MAD began 18 scans and 40 guesses with the bonds half made, and refined the lowest. DFT tried 3 of its lowest paths, and a lower one may exist. Moves between sites are taken to be faster than the step.", "known_errors": ["Against 15 barriers of small molecules on Ru, Rh, Ir and NiAl, derived from measurements (three are those of functionals that match molecular beams, one of them RPBE), the mean absolute error was 0.41 eV (46% of the mean size) in rev-vdW-DF2, 0.50 (55%) in r²SCAN+rVV10, 0.35 (39%) in optB88-vdW and 0.16 (18%) in RPBE. On average rev-vdW-DF2 put the 7 from the gas 0.56 eV (77%) too low, the 5 splittings on the surface 0.29 eV (31%) too low and the 3 recombinations 0.28 eV (22%) too high. In rev-vdW-DF2, 29 differences between them of over 0.2 eV (0.87 on average) were 58% off, and 86% had the right sign. So rev-vdW-DF2 missed our pass mark (0.2 eV and 25%, with differences under 50% off and 85% right in sign). RPBE met it. Trends between faces are barely tested. No measured case had a halogen, a precursor or a large ligand, or was on Mo or a silicide.", "That check is of clean faces. Among spectators only two values were checked, water's binding among O on Ru and CO's barrier to burning among O on Rh (with 0.44 of a layer, against the measured 0.5), and the mean absolute error was 0.18 eV (20% of the mean size) in rev-vdW-DF2, 0.33 (37%) in r²SCAN+rVV10, 0.18 (21%) in optB88-vdW and 0.27 (30%) in RPBE. These are too few for a pass.", "A lower arrangement may exist. A fragment that is no step's reactant has seldom had such a start.", "Of 161 random states and tops on covered faces, a search twice as long from another seed found one lower by over 0.1 eV for 29 (18%), by 1.12 eV at most, and only a higher one for 25. It found one for 1 of the 2 that had none.", "In 14 random cases with no spin in the narrower cells, VASP's r²SCAN+rVV10 gave the saddles' heights over their two ends within 0.008 eV of this program's on average (1.0% of their mean size), and 0.04 eV at worst."], "outcome": "The top is a saddle that was converged on DFT's forces, with a negative curvature along its mode. DFT relaxations from its two sides gave the structures before and after it. Those could stop at 0.05 eV/Å, so either may be a shelf and no true minimum.", "top_above_the_reactants_eV": {"covered": {"rev-vdW-DF2": 0.67, "r²SCAN+rVV10": 0.69, "optB88-vdW": 0.77, "RPBE": 0.69, "range": "0.10 eV, 14% of their mean size (0.10 eV without RPBE)"}, "clean": {"rev-vdW-DF2": 0.02, "r²SCAN+rVV10": 0.01, "optB88-vdW": 0.03, "RPBE": 0.01}}, "top_above_the_free_molecule_eV": {"covered": {"rev-vdW-DF2": -0.21, "r²SCAN+rVV10": -0.29, "optB88-vdW": -0.13, "RPBE": 0.88, "range": "1.17 eV, 310% of their mean size (0.16 eV without RPBE)", "signs": "differ, but only by RPBE's"}, "clean": {"rev-vdW-DF2": -1.01, "r²SCAN+rVV10": -1.1, "optB88-vdW": -0.92, "RPBE": 0.0}}, "top_above_the_products_eV": {"covered": {"rev-vdW-DF2": 0.91, "r²SCAN+rVV10": 1.0, "optB88-vdW": 1.01, "RPBE": 1.33, "range": "0.42 eV, 40% of their mean size (0.10 eV without RPBE)"}, "clean": {"rev-vdW-DF2": 0.52, "r²SCAN+rVV10": 0.48, "optB88-vdW": 0.54, "RPBE": 0.49}}, "reaction_energy_eV": {"covered": {"rev-vdW-DF2": -0.24, "r²SCAN+rVV10": -0.31, "optB88-vdW": -0.24, "RPBE": -0.63, "range": "0.39 eV, 110% of their mean size (0.07 eV without RPBE)", "signs": "agree"}, "clean": {"rev-vdW-DF2": -0.5, "r²SCAN+rVV10": -0.47, "optB88-vdW": -0.51, "RPBE": -0.47}}, "rise_of_the_top_from_the_clean_face_eV": {"rev-vdW-DF2": 0.8, "r²SCAN+rVV10": 0.81, "optB88-vdW": 0.79, "RPBE": 0.89, "range": "0.10 eV, 12% of their mean size (0.02 eV without RPBE)", "signs": "agree"}, "rates": {"about": "By transition-state theory, at kT/h over the highest in free energy of the top and the two sides, with no tunnelling, diffusion or count of equivalent paths. Where two fragments meet, a constant is per site, and is to be multiplied by both coverages. The adsorbate's atoms vibrate harmonically on a rigid slab, with imaginary modes and those under 50 cm⁻¹ raised to that, which understates the entropy of what is loosely bound. They leave out the layer's own vibrations and the entropy of its arrangements.", "°C": [200, 300, 400], "forward": {"rev-vdW-DF2_zero_point_change_to_the_top_eV": -0.08, "rev-vdW-DF2_prefactor_over_the_top_at_300_°C_per_s": "6.8e+11", "log10_rate_constant_per_s": {"rev-vdW-DF2": [5.5, 6.6, 7.4], "r²SCAN+rVV10": [5.3, 6.4, 7.2], "optB88-vdW": [4.5, 5.8, 6.7], "RPBE": [5.3, 6.4, 7.2], "range": [1.0, 0.8, 0.7], "range_without_RPBE": [1.0, 0.8, 0.7]}}, "backward": {"rev-vdW-DF2_zero_point_change_to_the_top_eV": -0.03, "rev-vdW-DF2_prefactor_over_the_top_at_300_°C_per_s": "1.3e+11", "log10_rate_constant_per_s": {"rev-vdW-DF2": [1.7, 3.3, 4.5], "r²SCAN+rVV10": [0.8, 2.6, 3.8], "optB88-vdW": [0.7, 2.5, 3.8], "RPBE": [-2.7, -0.3, 1.4], "range": [4.4, 3.6, 3.1], "range_without_RPBE": [1.0, 0.8, 0.7]}}, "from_the_gas": {"about": "Of an ideal gas that is trapped at every collision, and then either leaves or takes this step, on 15 sites a nm².", "collisions_per_site_and_s_at_10_Pa": [9300.0, 8500.0, 7800.0], "log10_chance_per_collision": {"rev-vdW-DF2": [-3.8, -4.1, -4.3], "r²SCAN+rVV10": [-3.0, -3.4, -3.7], "optB88-vdW": [-4.6, -4.8, -4.9], "RPBE": [-15.5, -13.8, -12.5], "range": [12.5, 10.4, 8.8], "range_without_RPBE": [1.6, 1.4, 1.2]}}}, "in_rev-vdW-DF2": {"apart": {"SiH3N(CH3)2*": "N to 1 Si", "SiH2N(CH3)2*": "Si to 1 Si", "H*": "H to 1 Si"}, "along_the_path": {"before": {"eV_against_the_top_on_the_structures_mesh": -0.65, "parting_Si10–H11_Å": 1.48, "bonded": "N to 1 Si"}, "top": {"eV_against_the_top_on_the_structures_mesh": 0.0, "parting_Si10–H11_Å": 1.77, "bonded": "N to 1 Si; Si to 2 Si; H to 1 Si"}, "after": {"eV_against_the_top_on_the_structures_mesh": -0.31, "parting_Si10–H11_Å": 2.92, "bonded": "N to 1 Si; Si to 1 Si; H to 1 Si"}}, "at_the_top": {"bonds_to_the_slab_Å": {"N5–Si(l)": [1.91], "Si10–Si(l)": [2.56, 2.91], "H11–Si(s)": [1.72]}, "own_bonds_Å": {"C1–N5": 1.49, "N5–C6": 1.49, "N5–Si10": 1.96, "Si10–H11": 1.77, "Si10–H12": 1.5, "Si10–H13": 1.51}, "bader_charge_e": -0.53, "bader_charges_e": {"C1": 0.27, "N5": -1.48, "C6": 0.27, "Si10": 2.04}, "work_function_eV": {"the_layer_alone": 5.03, "with_it": 4.32}, "wavenumbers_cm-1": "138i 60 97 149 215 219 245 274 299 319 352 470 481 605 676 757 838 867 940 996 1077 1098 1149 1201 1229 1387 1412 1423 1430 1443 1447 2046 2060 2930 2932 3007 3007 3019 3028", "structure_Å": "C1 0.00 0.00 3.34; H2 -0.68 -0.86 3.28; H3 0.14 0.29 4.39; H4 -0.43 0.84 2.78; N5 1.32 -0.36 2.75; C6 1.90 -1.54 3.47; H7 1.98 -1.31 4.54; H8 1.24 -2.41 3.33; H9 2.89 -1.77 3.06; Si10 2.52 1.19 2.74; H11 3.64 0.22 1.77; H12 1.57 2.23 3.27; H13 3.38 0.89 3.94; Si(l) 1.18 -0.73 0.88; Si(l) 2.04 1.62 0.26; Si(l) 4.06 3.10 1.16; Si(s) 3.51 -0.50 0.22"}}, "notes": ["SiH3N(CH3)2* is bound differently on the clean face (N to 1 Si; Si to 1 Si and 1 Ti; H to 1 Ti), so the two faces' values are of unlike states.", "SiH3N(CH3)2* is taken as it lands from the gas, with no full bond from its Si to the slab. A form with one may be much lower, and may be the one in which it lands on another face.", "In RPBE the reactant lies above the free molecule at this structure, so barriers and rates from that state mean little there."], "doubts": ["Some of these results are doubtful; see the notes after them."], "notes_on_the_results": {"doubts": ["In rev-vdW-DF2 1 of 5 starts of SiH3N(CH3)2* on the clean face didn't stay as they were. The lowest of those became SiH2N(CH3)2* + H*, 0.27 eV above the given state, which may be short-lived."]}, "run_times": ["a search for a fragment's layers with the learned potential PET-MAD (102 atoms): 2,171 s on 16 vCPUs (AMD EPYC).", "anneals by molecular dynamics, and relaxations with a learned potential, and not DFT (84 atoms): 143 s on one shared H100.", "relaxations with a learned potential, and not DFT (84 atoms): 1 s on one shared H100.", "rev-vdW-DF2 relaxation of a slab in our DFT code, 3 runs (84 atoms): 62 to 145 s each on 16 vCPUs (AMD EPYC, Intel Xeon).", "rev-vdW-DF2 single point on a slab in our DFT code, with a search for lower electronic states, 4 runs (84 to 97 atoms): 19 to 786 s each on 16 vCPUs (AMD EPYC, Intel Xeon).", "a search for a fragment's poses with the learned potential PET-MAD (97 atoms): 1,046 s on 16 vCPUs (AMD EPYC).", "a search for a step's saddles with the learned potential PET-MAD (97 atoms): 3,072 s on 16 vCPUs (Intel Xeon).", "rev-vdW-DF2 search for a saddle and its ends in our DFT code, with the learned potential PET-MAD choosing the steps (97 atoms): 1,040 s on 16 vCPUs (AMD EPYC).", "r²SCAN+rVV10 single point on a slab in our DFT code, with a search for lower electronic states, 2 runs (84 to 97 atoms): 125 to 145 s each on 16 vCPUs (AMD EPYC).", "optB88-vdW single point on a slab in our DFT code, with a search for lower electronic states, 2 runs (84 to 97 atoms): 71 to 158 s each on 16 vCPUs (Intel Xeon).", "RPBE single point on a slab in our DFT code, with a search for lower electronic states, 2 runs (84 to 97 atoms): 77 to 84 s each on 16 vCPUs (Intel Xeon).", "rev-vdW-DF2 force constants of an adsorbate by finite differences in our DFT code, 3 runs (97 atoms): 349 to 1,197 s each on 16 vCPUs (AMD EPYC, Intel Xeon)."]}